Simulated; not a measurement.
{"material": "perovskite SrTiO₃ with 1 Hf for Ti in 4 formula units, as a (111) film at 0% biaxial strain", "wanted": "its permittivity, soft modes and gap, as a capacitor's dielectric", "series": ["perovskite SrTiO₃ with 1 Hf for Ti in 4 formula units, as a (hkl) film at 0% biaxial strain: the film's plane changes", "perovskite SrTiO₃ with 1 M for Ti in 4 formula units, as a (111) film at 0% biaxial strain: M changes", "perovskite SrTiO₃ with 1 Hf for Ti in 4 formula units, as a (111) film under biaxial strain: the strain changes"], "method": "Plane-wave PAW DFT in VASP 6.6.1 (a patched build, r10), at 0 K and without spin, in a neutral periodic cell, Sr₄Ti₃HfO₁₂. It has a cutoff of 600 eV, mostly the GW potentials, a correction for Pulay stress, and 16 k-points, moved a quarter of a step off Γ. The learned potential PET-MAD searched for distortions from 33 shaken starts, and PBEsol relaxed its lowest 3 minima and went on from the lowest. Each functional relaxed the atoms and the lattice itself, and went on downhill wherever a vibration at Γ was unstable, alone or with a strain, whose stiffness was taken from the learned potential. So only distortions with this cell's period were tried. The film is a bulk cell with no surfaces, which can stretch and shear out of its plane. Its strain is counted from the stress-free cell's lattice in the same functional, made cubic at its own volume, and is positive in tension. Force constants are by central differences: along all 57 directions in PBEsol, and along the soft and polar ones (17 in r²SCAN+rVV10 and 18 in the LDA) in the others, with PBEsol's between the rest. Optical permittivities and Born charges are by perturbation theory, which VASP doesn't have for meta-GGAs. So each permittivity that is labelled r²SCAN+rVV10 has that functional's structure and forces, but PBEsol's optical part and Born charges on that structure. For fields of 1 MV/cm, the atoms are relaxed at fixed strain under the field's forces on their zero-field Born charges, with the symmetry that the field leaves. Gaps are on a finer mesh through Γ. A hybrid's is for the r²SCAN+rVV10 structure, as PBEsol's gap there plus the hybrid's change from it on a coarse mesh. The dielectric-dependent hybrid is PBE0 with its share of exact exchange set to 1 over PBEsol's mean optical permittivity there.", "definitions": "Permittivities are relative and at fixed strain, for one domain with classical ions at 0 K, and have no part from moving walls, hopping defects or carriers. a, b and c are the conventional axes of the ideal perovskite structure, as this cell deforms them. Where it shears them, values along a, b and c are along the three perpendicular directions that lie nearest to them. A mean is a third of the trace. A numerical range is for every force constant being 0.1 eV/Å² stiffer or softer, and a permittivity is given as over a value where a direction that carries a dipole is too flat to resolve. The permittivity between two fields is the change in electric displacement over the change in field, each applied to the relaxed cell. An axis's soft mode is the lowest transverse vibration that gives at least a tenth of the ions' permittivity along it, or else the one that gives most. Where several give about a tenth, a slight change in the forces can change which that is. Even with no strain, a film's plane can split equal vibrations, and so their share. A negative frequency is an imaginary one. A polar distortion is one that allows a polarisation which the ions on their ideal sites wouldn't, and may be only a dopant's off-centring. Shifts are from the nearest ideal sites, less the anions' mean shift. Their polarisation has no part from the electrons, and includes that of the atoms that move around a dopant or vacancy, which isn't ferroelectricity. Space groups hold within 0.012 Å, and coordinations are Hoppe's effective ones. A cell's framework is the bonds of the cations on Ti's sites, up to 1.3 times each one's mean length. The cell counts as its phase while it keeps most of the ideal framework's bonds, gains few others, and keeps roughly its shape, so it may be tilted, distorted, or rebuilt around a dopant.", "known_errors": ["Against measurements, where the first method is judged by marks that were set beforehand. In these checks alone, a cell with any polar distortion counts as having a 1/ε of 0, since none of the measured crystals is ferroelectric.", "1/ε of titanates and KTaO₃ at room temperature, in r²SCAN+rVV10, PBEsol and the LDA: 5 values are off by a mean 46%, 61% and 32%, or with signs −43%, −61% and −12% (mark 20%). That misses. Scored again afterwards, with each polar cell's own permittivity: 5 values are off by a mean 36%, 42% and 32%, or with signs −33%, −41% and −12%.", "1/ε of rutile, titanates and BaZrO₃ under 50 K, in r²SCAN+rVV10, PBEsol and the LDA: 6 values are off by a mean 32%, 49% and 31%, or with signs −27%, −49% and −2.7% (mark 20%). That misses.", "1/ε between undoped oxides or their axes, in r²SCAN+rVV10, PBEsol and the LDA: 20 changes are off by 23%, 24% and 26% of their mean size (mark 50%); the sign is right in 20, 20 and 20 of 20 (mark 80%). That passes. Scored again afterwards, with each polar cell's own permittivity: 20 changes are off by 24%, 26% and 26% of their mean size; the sign is right in 20, 19 and 20 of 20.", "1/ε with doping or alloying, in rutile, perovskites and MgO, where Al in rutile has only a sign, in r²SCAN+rVV10, PBEsol and the LDA: 7 changes are off by 132%, 122% and 136% of their mean size (mark 50%); the sign is right in 8, 5 and 7 of 10 (mark 80%). That misses. Scored again afterwards, with each polar cell's own permittivity: 7 changes are off by 62%, 72% and 63% of their mean size; the sign is right in 8, 6 and 7 of 10.", "Whether a crystal, alloy or strained film is ferroelectric when cold, in r²SCAN+rVV10, PBEsol and the LDA: it's right in 17, 15 and 17 of 19 (mark 80%). That passes.", "Anatase's soft mode under strain, with no measurement on strained rutile, in r²SCAN+rVV10, PBEsol and the LDA: 3 changes are off by 113%, 121% and 62% of their mean size (mark 50%); the sign is right in 3, 3 and 3 of 3 (mark 100%). That misses.", "SrTiO₃'s permittivity between ±1 MV/cm at room temperature, from a fit that is probably extrapolated, and which of two directions in rutile a field lowers more, in r²SCAN+rVV10, PBEsol and the LDA: 1 value is off by 39%, 54% and 17%, or with signs 39%, 54% and 17% (mark 30%); the sign is right in 1, 1 and 1 of 1 (mark 100%). That misses.", "Undoped oxides' soft modes at room temperature, in r²SCAN+rVV10, PBEsol and the LDA: 11 values are off by a mean 17%, 27% and 15%, or with signs −14%, −27% and −9% (mark 15%). That misses.", "Lattice constants from rutile to RuO₂, IrO₂ and SnO₂, in r²SCAN+rVV10, PBEsol and the LDA: 6 changes are off by 10%, 17% and 16% of their mean size (mark 20%); the sign is right in 6, 6 and 6 of 6 (mark 100%). That passes.", "Undoped oxides' lattice constants at room temperature, in r²SCAN+rVV10, PBEsol and the LDA: 12 values are off by a mean 0.2%, 0.3% and 1.2%, or with signs −0.2%, −0.3% and −1.2% (mark 0.5%). That passes.", "Undoped oxides' optical permittivity, which for the first method is PBEsol's on its structure, in r²SCAN+rVV10, PBEsol and the LDA: 7 values are off by a mean 15%, 16% and 15%, or with signs 15%, 16% and 15% (mark 10%). That misses.", "Undoped oxides' gaps, mostly optical ones, in HSE06, the dielectric-dependent hybrid, r²SCAN+rVV10, PBEsol and the LDA: 18 values are off by a mean 8%, 6%, 29%, 42% and 40%, or with signs −2.6%, 3.0%, −29%, −42% and −40% (mark 10%); 11 changes are off by 38%, 20%, 38%, 48% and 43% of their mean size (mark 50%); the sign is right in 10, 11, 10, 9 and 10 of 11 (mark 80%). That passes.", "Undoped SrTiO₃ is slightly ferroelectric here in r²SCAN+rVV10 and PBEsol, but not in the LDA, so a change that undoes this can raise its permittivity. The real crystal isn't polar even when cold, because of its ions' quantum motion, which is left out here.", "A ferroelectric cell's permittivity is that of one frozen domain. So a dopant or strain that makes it more polar can lower it here, and yet raise it at room temperature, by bringing the Curie point nearer. No such permittivity has a check against measurements.", "A finer k-mesh moved a soft mode's force constant by up to 0.1 eV/Å² in rutile, anatase and SrTiO₃, which is about 3% of a permittivity of 100, and 30% of one of 1,000. Equivalent axes can differ by as much. Four cases were repeated whole on finer meshes, which moved their gaps by under 1%.", "In the first 63 repeats in Quantum ESPRESSO, with other potentials, PBEsol's 1/ε differed by a median 3%. Soft crystals differed more: KTaO₃'s permittivity was about 330 here and 2,500 there, and BaO's 109 and 75.", "A doped cell is one arrangement, and not an average over them. So the arrangement, and the cell's shape, can decide the sign of a change, and of a trend with the share.", "The learned potential slightly favours polar forms. Of the first 135 cells that were searched again from another seed, two ended lower, by 1 and 4 meV per formula unit. "], "doubts": ["Some of these results are doubtful; see the notes after them."], "static_permittivity_normal_to_the_film": {"r²SCAN+rVV10": 104, "PBEsol": 77.9, "LDA": 169}, "static_permittivity_along_a_b_c": {"r²SCAN+rVV10": [144, 163, 50.5], "PBEsol": [102, 108, 51.6], "LDA": [181, 265, 60.2]}, "mean_static_permittivity": {"r²SCAN+rVV10": 119, "PBEsol": 87.1, "LDA": 169}, "principal_static_permittivities": {"r²SCAN+rVV10": [50.4, 124, 183], "PBEsol": [51.6, 92.3, 117], "LDA": [59.6, 180, 267]}, "optical_permittivity_along_a_b_c": {"PBEsol on the r²SCAN+rVV10 structure": [5.6, 5.61, 5.5], "PBEsol": [5.55, 5.56, 5.44], "LDA": [5.68, 5.69, 5.57]}, "normal to the film": {"static_permittivity's_numerical_range": {"r²SCAN+rVV10": [97.7, 111], "PBEsol": [74.4, 83.0], "LDA": [145, "no upper bound"]}, "permittivity_between_fields_of_±1_MV_per_cm": {"r²SCAN+rVV10": 154, "PBEsol": 169, "LDA": 137}, "polarisation_gained_in_each_field_uC_per_cm2": {"r²SCAN+rVV10": [20.32, 6.85], "PBEsol": [23.73, 5.93], "LDA": [15.46, 8.7]}, "energy_stored_in_each_field_J_per_cm3": {"r²SCAN+rVV10": [4.46, 3.2], "PBEsol": [6.66, 2.87], "LDA": [5.19, 3.89]}}, "soft_mode_along_a_b_c_per_cm": {"r²SCAN+rVV10": [85, 85, 168], "PBEsol": [90, 92, 52], "LDA": [84, 74, 53]}, "its_share_of_the_ions'_permittivity": {"r²SCAN+rVV10": [0.31, 0.55, 0.14], "PBEsol": [0.13, 0.19, 0.13], "LDA": [0.6, 0.74, 0.13]}, "the_cell's_lowest_and_highest_optical_vibration_per_cm": {"PBEsol": [35, 828]}, "gap_eV": {"r²SCAN+rVV10": 2.57, "PBEsol": 2.27, "LDA": 2.11, "HSE06": 3.71, "dielectric-dependent hybrid": 3.8}, "dielectric-dependent_hybrid's_share_of_exact_exchange": 0.179, "space_group": {"r²SCAN+rVV10": "P1, with a polar distortion", "PBEsol": "P1, with a polar distortion", "LDA": "P1, with a polar distortion"}, "a_b_c_A": {"r²SCAN+rVV10": [3.935, 3.935, 3.971], "PBEsol": [3.931, 3.932, 3.966], "LDA": [3.893, 3.887, 3.933]}, "angles_deg": {"r²SCAN+rVV10": [89.8, 89.8, 90.3], "PBEsol": [89.8, 89.8, 90.3], "LDA": [89.8, 89.7, 90.4]}, "volume_per_formula_unit_A3": {"r²SCAN+rVV10": 61.48, "PBEsol": 61.29, "LDA": 59.51}, "mean_polar_shift_of_Ti_along_a_b_c_A": {"r²SCAN+rVV10": [-0.037, -0.035, 0.076], "PBEsol": [-0.05, -0.048, 0.085], "LDA": [-0.027, -0.019, 0.069]}, "polarisation_of_the_ions'_shifts_by_formal_charges_uC_per_cm2": {"r²SCAN+rVV10": 10.7, "PBEsol": 13.6, "LDA": 9.3}, "mean_angle_at_the_anions_that_join_octahedra_deg": {"r²SCAN+rVV10": 167.9, "PBEsol": 166.1, "LDA": 166.2}, "as_a_film": {"normal_along_a_b_c": [0.58, 0.58, 0.57], "mean_stress_in_the_plane_GPa": {"r²SCAN+rVV10": 0.1, "PBEsol": 0.1, "LDA": 0.1}, "energy_over_the_stress-free_cell_meV_per_formula_unit": {"r²SCAN+rVV10": 1.5, "PBEsol": 0.8, "LDA": 1.2}}, "what_explains_them_in_r²SCAN+rVV10": {"by_element": {"Sr": {"mean_bond_A": 2.737, "shortest_bond_A": 2.548, "coordination": 10.7, "largest_shift_A": 0.11, "mean_PBEsol_born_charge_along_a_b_c_e": [2.51, 2.51, 2.6]}, "Hf": {"mean_bond_A": 2.055, "shortest_bond_A": 2.044, "coordination": 6.0, "largest_shift_A": 0.03, "mean_PBEsol_born_charge_along_a_b_c_e": [6.38, 6.4, 6.5]}, "Ti": {"mean_bond_A": 1.95, "shortest_bond_A": 1.861, "coordination": 5.8, "largest_shift_A": 0.12, "mean_PBEsol_born_charge_along_a_b_c_e": [6.67, 6.68, 6.32]}, "O": {"largest_shift_A": 0.36, "mean_PBEsol_born_charge_along_a_b_c_e": [-3.04, -3.04, -2.99]}}, "framework's_bonds": {"ideal": 24, "lost": 0, "new": 0}, "valence_edge": {"over_the_mean_potential_at_the_oxygen_cores_eV": 122.0, "elements'_shares": {"O": 0.98}}, "conduction_edge": {"over_the_mean_potential_at_the_oxygen_cores_eV": 124.57, "elements'_shares": {"Ti": 0.93, "O": 0.05}}}, "changes": {"from": "perovskite SrTiO₃ with 1 Hf for Ti in 4 formula units, stress-free", "1000 over the mean static permittivity": {"r²SCAN+rVV10": 3.6, "PBEsol": 1.2, "LDA": 1.2, "methods_agree_on_the_sign": "yes"}, "the gap, in eV": {"r²SCAN+rVV10": 0.06, "PBEsol": 0.04, "LDA": 0.02, "HSE06": 0.07, "dielectric-dependent hybrid": 0.06, "methods_agree_on_the_sign": "too close to tell"}}, "r²SCAN+rVV10_structure": {"cell_A": [[3.924, 3.923, 0.051], [3.946, -3.946, 0.0], [0.022, 0.022, -7.942]], "fractional_positions": {"Sr": "0.9997 0.9984 0.4892; 0.9922 0.0004 0.0053; 0.4985 0.5014 0.4891; 0.4940 0.4993 0.0059", "Hf": "0.9998 0.4998 0.7501", "Ti": "0.9909 0.4998 0.2501; 0.4994 0.9992 0.7387; 0.4910 0.0004 0.2404", "O": "0.0041 0.5233 0.4933; 0.0041 0.4767 0.0093; 0.3024 0.2860 0.7416; 0.5004 0.9780 0.5022; 0.2447 0.2400 0.2627; 0.5038 0.0225 0.0069; 0.2157 0.8002 0.7637; 0.2634 0.7417 0.2412; 0.7878 0.1990 0.7415; 0.7012 0.7149 0.7637; 0.7442 0.2601 0.2632; 0.7628 0.7591 0.2419"}}, "notes_on_the_results": {"doubts": ["In the LDA a vibration that carries a dipole is so soft that the static permittivity normal to the film is uncertain by more than 20%.", "The dopants have one of several orientations to the film, the same at every strain. In the stress-free cell, PBEsol's permittivity is 89.2 normal to this plane, and 89.2 to 104 over the planes that are equivalent without dopants or distortions.", "In r²SCAN+rVV10 and PBEsol a field of 1 MV/cm seems to switch the cell to another polarisation or form, which may even lie slightly lower, so the permittivity between the fields includes that jump, and may not be reversible.", "In r²SCAN+rVV10, PBEsol and the LDA the cell is polar, so its permittivity may be a frozen ferroelectric's, and far from that at room temperature."]}, "run_times": ["a search with the learned potential PET-MAD, 2 runs (20 atoms): 65 to 120 s each on 16 vCPUs (AMD EPYC, Intel Xeon).", "PBEsol relaxation in VASP, 7 runs (20 atoms): 178 to 389 s each on 16 vCPUs (AMD EPYC, Intel Xeon).", "PBEsol forces on displaced atoms in VASP, 14 runs (20 atoms): 642 to 1,220 s each on 16 vCPUs (AMD EPYC, Intel Xeon).", "r²SCAN+rVV10 relaxation in VASP, 4 runs (20 atoms): 582 to 1,291 s each on 16 vCPUs (AMD EPYC).", "PBEsol permittivity and Born charges by perturbation theory in VASP, 3 runs (20 atoms): 616 to 744 s each on 16 vCPUs (AMD EPYC).", "r²SCAN+rVV10 forces on displaced atoms in VASP, 16 runs (20 atoms): 511 to 1,258 s each on 16 vCPUs (AMD EPYC).", "r²SCAN+rVV10 relaxation under constant forces in VASP, 5 runs (20 atoms): 511 to 1,375 s each on 16 vCPUs (AMD EPYC).", "r²SCAN+rVV10 levels on a fine mesh in VASP (20 atoms): 438 s on 16 vCPUs (AMD EPYC).", "PBEsol relaxation under constant forces in VASP, 2 runs (20 atoms): 376 to 926 s each on 16 vCPUs (AMD EPYC, Intel Xeon).", "PBEsol levels on a fine mesh in VASP, 3 runs (20 atoms): 141 to 279 s each on 16 vCPUs (AMD EPYC, Intel Xeon).", "LDA relaxation in VASP, 2 runs (20 atoms): 380 to 556 s each on 16 vCPUs (AMD EPYC).", "LDA forces on displaced atoms in VASP, 6 runs (20 atoms): 507 to 933 s each on 16 vCPUs (AMD EPYC, Intel Xeon).", "LDA permittivity and Born charges by perturbation theory in VASP (20 atoms): 434 s on 16 vCPUs (AMD EPYC).", "LDA relaxation under constant forces in VASP, 2 runs (20 atoms): 353 to 441 s each on 16 vCPUs (AMD EPYC).", "LDA levels on a fine mesh in VASP (20 atoms): 161 s on 16 vCPUs (AMD EPYC).", "HSE06 single point in VASP, 2 runs (20 atoms): 544 to 568 s each on 32 vCPUs (AMD EPYC).", "dielectric-dependent hybrid single point in VASP (20 atoms): 582 s on 32 vCPUs (AMD EPYC)."]}